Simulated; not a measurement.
{"conductor": "NiAl (CsCl type)", "space_group": "Pm-3m (221)", "shape": "a free-standing wire along [100]", "atoms_in_the_bare_cut's_repeat": "Al52Ni52", "nominal_diameter_nm_at_r²SCAN's_lattice": 2.33, "series": ["The wires of NiAl (CsCl type) along [100]"], "about": "The ballistic conductance counts the channels that are open along the current, with the atoms at rest. It's the most that this perfect periodic structure could pass, with ideal contacts, and isn't a resistivity: a real line conducts far less once it's longer than a mean free path, and roughness can scatter its surface's states most.", "method": "Plane-wave PAW DFT in VASP, in r²SCAN, PBEsol and RPBE, at 450 eV, with the datasets Al and Ni, about 11 Å of vacuum and no dipole correction. The structure is r²SCAN's, and in PBEsol and RPBE it's scaled evenly to that method's own bulk volume, without being relaxed again. The self-consistent run, which gives the work function, has a Gaussian smearing of 0.06 eV, and k-points that span 60 Å or more. In its fixed potential we took the bands and their slopes at 66 k-points in r²SCAN, on a mesh that is 3 times as fine near the Fermi level. Our own script then continued each level linearly across its cell of that mesh, found the chemical potential at 300 K, and averaged the number of open channels over the electrons' energies. The bulk's values are calculated likewise, along the same direction. The nominal diameter and cross-section are those of a cylinder that holds the conductor's atoms at the bulk's mean volume for an atom. The excess energy is at 0 K, over as much of the bulk crystal as its atoms make. 1 fΩ m² is 10⁻¹⁵ Ω m², and one quantum is 77.5 µS.", "structure_found_by": "Of the round cuts of about this diameter through the crystal, we took the one that breaks the fewest bonds for its girth and keeps near the formula, by a count of bonds and not by DFT. It keeps r²SCAN's bulk lattice along its axis, in the shortest repeat. PBEsol relaxed all its atoms, both as cut and from a shaken start with no symmetry. The shaken one ended no lower, to within 24 meV, so r²SCAN then relaxed the other. Longer repeats and other packings weren't searched, so it needn't be the lowest form, and a real wire might reconstruct or break up. r²SCAN's relaxation has 0.1 eV of smearing, and k-points that span 40 Å or more. With those it also tried a start with parallel moments and one with mixed signs. No moment of 0.1 μB stayed that lowers the cell by 3 meV, so the final runs start with no spin.", "tests": "Our sums gave free electrons' exact conductance within 1% in one, two and three dimensions, but they can miscount at a node or a small gap, usually upwards, unless the mesh there is very fine. Several metals' bulk conductances are within about 1% of those that a second code, our DFT code, gave by another method, and CoSi's and CuAl2's within 3%. A finer mesh moved most tested bulks' by at most about 1%. In six wires, of Cu, Ru, Mo, NiAl, CoSi and NbAs, a cutoff of 600 eV, 5 Å more vacuum or denser k-points in the self-consistent run moved r²SCAN's conductance by at most 1.3%, its excess energy by 0.2% and its work function by 0.09 eV (2%). Two other settings matter more. ", "lab_check": "The conductance hasn't been checked against measurements. The work functions missed our check, on 24 clean faces of ten elements, in films of 1.5 nm or more, against Derry, Kern and Worth's recommended values (as arXiv:1902.07811 quotes them). On average r²SCAN's were 0.28 eV (5.9%) off, PBEsol's 0.20 eV (4.2%) and RPBE's 0.41 eV (8.7%), mostly too low, where our mark was 5%. Their changes between faces were 38 to 43% off, against a mark of 35%, though about 89% had the right sign.", "results": {"r²SCAN": {"ballistic_conductance_along": {"[100]": {"in_quanta_of_2e2_over_h": 42.2, "per_area_of_the_cross_section_per_fOhm_m2": 0.768, "the_bulk's_per_fOhm_m2": 0.988, "over_the_bulk's": 0.778, "quanta_with_the_chemical_potential_shifted_by_eV": {"-0.2": 43.6, "-0.1": 43.1, "+0.1": 41.1, "+0.2": 41.8}, "conductivity_over_the_bulk's_if_all_states_had_one_lifetime": 0.457}}, "density_of_states_at_the_chemical_potential_per_eV_and_atom_of_the_conductor": 0.452, "the_bulk's_density_of_states": 0.391, "work_function_eV": 4.43, "excess_energy_eV_per_atom": 0.283, "excess_energy_per_nominal_surface_J_m2": 2.25}, "PBEsol": {"lengths_scaled_by": 1.0003, "ballistic_conductance_along": {"[100]": {"in_quanta_of_2e2_over_h": 42.2, "per_area_of_the_cross_section_per_fOhm_m2": 0.767, "the_bulk's_per_fOhm_m2": 0.995, "over_the_bulk's": 0.771, "quanta_with_the_chemical_potential_shifted_by_eV": {"-0.2": 44.8, "-0.1": 43.8, "+0.1": 41.1, "+0.2": 42.1}, "conductivity_over_the_bulk's_if_all_states_had_one_lifetime": 0.448}}, "density_of_states_at_the_chemical_potential_per_eV_and_atom_of_the_conductor": 0.468, "the_bulk's_density_of_states": 0.401, "work_function_eV": 4.46, "excess_energy_eV_per_atom": 0.286, "excess_energy_per_nominal_surface_J_m2": 2.27}, "RPBE": {"lengths_scaled_by": 1.0186, "ballistic_conductance_along": {"[100]": {"in_quanta_of_2e2_over_h": 41.7, "per_area_of_the_cross_section_per_fOhm_m2": 0.732, "the_bulk's_per_fOhm_m2": 0.966, "over_the_bulk's": 0.758, "quanta_with_the_chemical_potential_shifted_by_eV": {"-0.2": 43.9, "-0.1": 44.1, "+0.1": 40.9, "+0.2": 41.4}, "conductivity_over_the_bulk's_if_all_states_had_one_lifetime": 0.436}}, "density_of_states_at_the_chemical_potential_per_eV_and_atom_of_the_conductor": 0.494, "the_bulk's_density_of_states": 0.425, "work_function_eV": 4.28, "excess_energy_eV_per_atom": 0.237, "excess_energy_per_nominal_surface_J_m2": 1.82}}, "agreement_on_the_conductance_per_area": {"[100]": {"range_across_methods_as_percent_of_their_mean": 5, "it_is": "below the bulk's in every method"}}, "inside_the_wire": {"about": "In r²SCAN. The shares of the conductance along [100] weigh each state by its projections on the atoms' spheres, which favour d orbitals.", "a_bond_joins_atoms_of_the_ideal_cut_within_A": 2.97, "percent_of_the_bulk's_bonds_lost": 11, "mean_change_in_a_bond's_length_percent": -0.5, "widest_distance_across_between_nuclei_A": 22.8, "percent_of_atoms_that_lost_a_bond": 38, "percent_of_the_conductance_on_those": 44}, "structure_in_r²SCAN": {"repeat_A": [[2.8616, 0.0, 0.0]], "currents'_directions": {"[100]": [1.0, 0.0, 0.0]}, "atoms_A": [["Al", 1.431, 8.968, 14.896], ["Ni", 0.0, 7.534, 16.335], ["Ni", 0.0, 7.534, 13.456], ["Al", 1.431, 6.131, 14.896], ["Ni", 0.0, 10.411, 16.318], ["Ni", 0.0, 10.411, 13.473], ["Al", 1.431, 8.98, 12.055], ["Al", 1.431, 8.98, 17.736], ["Al", 1.431, 11.824, 14.896], ["Al", 1.431, 6.127, 12.035], ["Al", 1.431, 6.127, 17.756], ["Ni", 0.0, 4.705, 16.331], ["Ni", 0.0, 4.705, 13.461], ["Ni", 0.0, 7.559, 19.166], ["Ni", 0.0, 7.559, 10.625], ["Al", 1.431, 11.826, 12.055], ["Al", 1.431, 11.826, 17.736], ["Ni", 0.0, 10.416, 19.156], ["Ni", 0.0, 10.416, 10.635], ["Ni", 0.0, 13.252, 16.325], ["Ni", 0.0, 13.252, 13.466], ["Al", 1.431, 3.297, 14.896], ["Al", 1.431, 8.998, 9.209], ["Ni", 0.0, 4.704, 19.187], ["Ni", 0.0, 4.704, 10.604], ["Al", 1.431, 8.998, 20.583], ["Al", 1.431, 3.283, 12.028], ["Al", 1.431, 3.283, 17.763], ["Al", 1.431, 6.135, 9.193], ["Al", 1.431, 6.135, 20.599], ["Al", 1.431, 14.668, 14.896], ["Ni", 0.0, 13.251, 19.157], ["Ni", 0.0, 13.251, 10.634], ["Al", 1.431, 11.833, 9.207], ["Al", 1.431, 11.833, 20.585], ["Ni", 0.0, 1.894, 16.319], ["Ni", 0.0, 1.894, 13.472], ["Al", 1.431, 14.677, 12.055], ["Al", 1.431, 14.676, 17.736], ["Ni", 0.0, 7.584, 7.806], ["Ni", 0.0, 7.584, 21.985], ["Ni", 0.0, 10.425, 7.785], ["Ni", 0.0, 10.425, 22.006], ["Al", 1.431, 3.279, 9.176], ["Ni", 0.0, 16.058, 16.303], ["Ni", 0.0, 16.058, 13.488], ["Al", 1.431, 3.279, 20.615], ["Ni", 0.0, 1.864, 19.178], ["Ni", 0.0, 1.864, 10.613], ["Al", 1.431, 0.426, 14.896], ["Ni", 0.0, 4.723, 22.025], ["Ni", 0.0, 4.724, 7.766], ["Al", 1.431, 14.684, 9.206], ["Al", 1.431, 14.684, 20.586], ["Al", 1.431, 0.457, 12.056], ["Al", 1.431, 9.003, 6.339], ["Al", 1.431, 0.457, 17.735], ["Ni", 0.0, 13.242, 21.973], ["Ni", 0.0, 13.243, 7.819], ["Al", 1.431, 9.003, 23.453], ["Ni", 0.0, 16.065, 19.135], ["Ni", 0.0, 16.065, 10.656], ["Al", 1.431, 6.175, 6.366], ["Al", 1.431, 6.175, 23.425], ["Al", 1.431, 17.596, 14.896], ["Al", 1.431, 11.84, 6.338], ["Al", 1.431, 11.84, 23.453], ["Al", 1.431, 17.549, 12.082], ["Al", 1.431, 17.549, 17.709], ["Ni", 0.0, -1.076, 16.321], ["Ni", 0.0, -1.076, 13.47], ["Ni", 0.0, 1.924, 21.972], ["Ni", 0.0, 1.922, 7.82], ["Al", 1.431, 0.397, 9.088], ["Al", 1.431, 0.397, 20.704], ["Al", 1.431, 3.204, 6.299], ["Ni", 0.0, 7.594, 24.962], ["Ni", 0.0, 7.594, 4.829], ["Al", 1.431, 3.204, 23.493], ["Ni", 0.0, 10.436, 24.857], ["Ni", 0.0, 10.437, 4.935], ["Ni", 0.0, 16.034, 7.849], ["Ni", 0.0, -0.865, 19.173], ["Ni", 0.0, -0.865, 10.618], ["Ni", 0.0, 16.034, 21.942], ["Al", 1.431, 14.735, 6.316], ["Ni", 0.0, 18.876, 16.322], ["Ni", 0.0, 18.876, 13.469], ["Al", 1.431, 14.735, 23.476], ["Ni", 0.0, 4.742, 24.752], ["Ni", 0.0, 4.743, 5.039], ["Al", 1.431, 17.562, 9.152], ["Al", 1.431, 17.562, 20.64], ["Al", 1.431, -2.391, 14.896], ["Ni", 0.0, 13.224, 24.724], ["Ni", 0.0, 13.223, 5.067], ["Al", 1.431, -2.284, 11.885], ["Al", 1.431, -2.284, 17.906], ["Ni", 0.0, 18.784, 19.118], ["Ni", 0.0, 18.784, 10.673], ["Al", 1.431, 9.096, 3.561], ["Al", 1.431, 9.096, 26.23], ["Al", 1.431, 6.025, 3.625], ["Al", 1.431, 6.025, 26.166]]}, "run_times": ["r²SCAN relaxation of a bulk crystal, in VASP, 2 runs (2 atoms): 11 to 27 s each on 16 vCPUs (AMD EPYC).", "r²SCAN bands of a bulk crystal, in VASP (2 atoms): 209 s on 16 vCPUs (AMD EPYC).", "PBEsol relaxation of a bulk crystal, in VASP, 2 runs (2 atoms): 7 to 8 s each on 16 vCPUs (AMD EPYC).", "PBEsol bands of a bulk crystal, in VASP (2 atoms): 84 s on 16 vCPUs (AMD EPYC).", "RPBE relaxation of a bulk crystal, in VASP, 2 runs (2 atoms): 8 to 10 s each on 16 vCPUs (AMD EPYC).", "RPBE bands of a bulk crystal, in VASP (2 atoms): 85 s on 16 vCPUs (AMD EPYC).", "PBEsol relaxation of a wire, in VASP, 2 runs (104 atoms): 11,987 to 16,666 s each on 32 vCPUs (AMD EPYC).", "r²SCAN relaxation of a wire, in VASP (104 atoms): 8,321 s on 32 vCPUs (Intel Xeon).", "r²SCAN single point of a wire, in VASP, 2 runs (104 atoms): 13,357 to 23,470 s each on 32 vCPUs (AMD EPYC).", "r²SCAN bands of a wire, in VASP (104 atoms): 35,632 s on 32 vCPUs (Intel Xeon).", "r²SCAN single point of a bulk crystal, in VASP (2 atoms): 51 s on 16 vCPUs (AMD EPYC).", "PBEsol bands of a wire, in VASP (104 atoms): 19,692 s on 32 vCPUs (AMD EPYC).", "PBEsol single point of a bulk crystal, in VASP (2 atoms): 22 s on 16 vCPUs (AMD EPYC).", "RPBE bands of a wire, in VASP (104 atoms): 23,770 s on 32 vCPUs (AMD EPYC).", "RPBE single point of a bulk crystal, in VASP (2 atoms): 22 s on 16 vCPUs (AMD EPYC)."]}